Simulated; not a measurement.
{"formula": "GeAs2Te4", "space_group": "R-3m", "property": "Bader charges", "method": {"name": "r²SCAN+rVV10, with Bader's analysis of the density", "program": "our DFT code", "known_error": "In our tests on over 100 crystals, our DFT code's and VASP's mean charges of an element differed by 0.01 e in the median, and by about 0.3 e at most, in perchlorates, where our DFT code's match a calculation with all the electrons."}, "notes": ["Sites are numbered by element in the order of the structure's list, and are given only where an element's atoms differ by 0.05 e or more.", "A Bader charge is not an oxidation state: in a salt it's usually smaller, and in an alloy it also counts how the atoms share the space.", "Our own script averages the atoms' charges, and gives any maximum of the density on a bond between two like atoms of a non-metal or metalloid to those atoms.", "The values leave out spin–orbit coupling.", "The remaining notes are on the crystal's structure and ground state.", "The ground state's two gaps alone don't show whether spin–orbit coupling has inverted the bands.", "With spin–orbit coupling a gap in r²SCAN+rVV10 is usually too narrow, unless the bands are inverted, so it needn't be nearer the real one than the gap without."], "caution": "The crystal's structure or ground state is in some doubt; see the notes after the results.", "values": {"mean_charges_e": {"Ge": 0.41, "As": 0.19, "Te": -0.2}, "charges_of_unlike_sites_e": {"Te1": -0.09, "Te2": -0.3}, "mean_basin_volumes_Å3": {"Ge": 19.5, "As": 20.9, "Te": 32.8}}, "structure": {"cell": {"a": 4.094, "c": 39.771}, "sites": [["Ge", "3a", 0, 0, 0], ["As", "6c", 0, 0, 0.4237], ["Te", "6c", 0, 0, 0.1295], ["Te", "6c", 0, 0, 0.2896]], "relaxed_in": "r²SCAN+rVV10", "starting_structure": "a calculated one from the Materials Project"}, "ground_state": {"method": "r²SCAN+rVV10", "program": "our DFT code", "energy_above_hull_meV_per_atom": 22, "magnetic_order": "none"}, "notes_on_the_results": {"notes": ["The remaining notes are on the crystal's structure and ground state.", "In r²SCAN+rVV10, a gap as narrow as this crystal's is often half the real one, or less."]}, "run_times": {"this_property": ["Our DFT code, r²SCAN+rVV10 single point with Bader charges (7 atoms, 256 k-points): 30 s on 4 vCPUs (Intel Xeon)."]}}